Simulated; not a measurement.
{"material": "amorphous Nb₂O₅", "defect": "interstitial Ag", "method": "These results are calculated by density functional theory, in the hybrid HSE06 unless a key names another functional. The film is modelled by 6 periodic cells, with no surface, which were chosen from 8 for a low energy and a wide gap. First the learned potential PET-MAD-S 1.6 quenched them from the melt at about 60 K/ps, with springs to keep hot anions from pairing. r²SCAN then aged each by keeping whichever of over 100 local disturbances lowered it, and r²SCAN+rVV10 relaxed it to zero stress. Plain r²SCAN then relaxed its atoms once more. Each site is a random hollow of a cell. The film only relaxes about the defect, and isn't melted or annealed with it, so an impurity that was there during growth may be bonded otherwise. The search can move the defect by a bond or more, and to another place at each charge. Our plane-wave PAW DFT code relaxed each charge at fixed volume and spin, first in r²SCAN (500 eV) from distorted starts and from the neighbouring charges' structures, and then in HSE06 (450 eV) from the best of those, at Γ. Spin–orbit coupling and zero-point motion are left out. Charged cells have Kumagai and Oba's correction, and vertical levels that of Gake et al., both in our own code, with the film's dielectric constants from perturbation theory in r²SCAN, at Γ in one to three of its cells.", "known_error": "In our tests, mostly on vacancies, H and main-group guests in oxides and nitrides, a site's thermodynamic level in HSE06 moved by 0.05 eV in VASP at the same structures (root mean square), by 0.2 in a cell four times as large, and by 0.2 with 60% more starts, which moved a mean of six sites by 0.1. Most hardly moved, and a few by 1 eV or more. Those starts moved HSE06's vertical levels by 0.4 eV, and formation energies in both HSE06 and r²SCAN by 0.2, apart from two sites in Si₃N₄. Where we compared them, HSE06's gaps of such cells lay from about 1.5 eV under measured ones (SiO₂ and AlN) to about 1 over (Nb₂O₅), so whether a level near an edge is in a real film's gap isn't settled.", "check_against_measurements": "In HSE06, eleven vertical levels in amorphous oxides were 0.9 eV from measured absorption, photoemission and detrapping energies (root mean square), which misses our bar of 0.6, though an absorption also has the attraction that these leave out. The error in a change was 1.2 eV, against 2.1 for predicting none. HSE06's thermodynamic levels in two silicate glasses failed against redox potentials in melts: under 80% of pairs were in order, and changes were worse than predicting none. A melt compensates each charge and these cells don't, and the errors follow the defect's charge, by about 1 eV for each unit.", "warnings": ["Some of these results are doubtful; see the notes after them."], "definitions": "A level is the Fermi level at which two relaxed charges are equal in energy, whatever barrier lies between them. A vertical level keeps the atoms of its first charge, and has no attraction between electron and hole. Each method's edges are its own highest filled and lowest empty levels of the same cell with nothing added. They can be tail states, and they and the film's own traps can lie on the miscoordinated atoms that a fast quench leaves. U is the level at which a charge gains an electron less that at which it loses one. It is given only at sites where every carrier is on or beside the defect, and the spin on the Ag changes in both steps with no bond between anions made or broken, so its mean needn't be the difference of the mean levels. A carrier counts as spread if under about half of it lies in a sphere of 15 atoms' volume. So small a cell can't hold a shallow, hydrogen-like state. A state with no unpaired electron is spin-restricted. Each method has its own state of each charge, which is the lowest that it found, except that one with a spread carrier has to be 0.7 eV lower to count, and one with a carrier trapped elsewhere 0.5 eV. Charges that weren't tried can be lower, as the film itself can trap further carriers. A bond is any contact within 0.45 Å of the covalent radii's sum that no third atom bridges at over 80°. Formation energies have the Fermi level at the method's own valence edge, and exchange atoms with fcc Ag. They leave out what the glass itself gained, where undoing the defect shows a gain. If the Ag held all the change, its formal valence would be the charge. An atom's spin or share is that in its Voronoi cell.", "charges_tried": ["+3", "+2", "+1", "0", "−1"], "site": "1 of 6", "place_angstrom": [1.7, 3.23, 1.35], "the_host_cells_atoms_by_number_of_bonds_in_r2scan": {"Nb": {"5": 5, "6": 20, "7": 5}, "O": {"2": 46, "3": 28, "4": 1}}, "structure_before_relaxing_made_from_the_r2scan_host": {"lattice_angstrom": [[11.512, -0.015, 0.574], [-0.01, 10.748, 0.64], [0.573, 0.649, 11.351]], "positions_angstrom": {"Nb1": [6.66, 9.51, 2.52], "Nb2": [5.42, 9.87, 7.7], "Nb3": [1.35, 2.4, 8.86], "Nb4": [9.35, 10.82, 0.12], "Nb5": [4.85, 7.41, 5.69], "Nb6": [8.28, 1.23, 5.79], "Nb7": [1.37, 9.52, 9.82], "Nb8": [2.93, 7.28, 12.13], "Nb9": [1.31, 6.14, 6.34], "Nb10": [6.07, 6.37, 10.17], "Nb11": [9.18, 4.32, 4.48], "Nb12": [0.21, 3.39, 5.44], "Nb13": [8.45, 7.42, 4.72], "Nb14": [11.64, 7.8, 3.93], "Nb15": [4.45, 2.54, 7.27], "Nb16": [4.84, 9.69, 11.32], "Nb17": [7.38, 2.85, 9.11], "Nb18": [4.88, 6.33, 2.7], "Nb19": [8.22, 8.67, 9.58], "Nb20": [0.41, 5.66, 10.1], "Nb21": [8.89, 1.68, 2.22], "Nb22": [4.58, 11.41, 5.07], "Nb23": [0.83, 11.32, 3.8], "Nb24": [3.16, 1.67, 0.41], "Nb25": [9.33, 5.88, 8.01], "Nb26": [3.36, 6.82, 8.75], "Nb27": [10.09, 7.29, 0.98], "Nb28": [10.92, 9.35, 7.28], "Nb29": [5.66, 3.29, 1.01], "Nb30": [5.6, 3.68, 4.57], "O31": [0.55, 2.57, 7.08], "O32": [9.12, 7.92, 11.44], "O33": [4.17, 7.73, 4.01], "O34": [11.04, 6.0, 12.29], "O35": [8.21, 5.82, 3.73], "O36": [5.47, 10.42, 3.51], "O37": [7.19, 9.56, 8.24], "O38": [9.99, 12.15, 1.37], "O39": [10.49, 0.82, -1.7], "O40": [3.96, 7.71, 1.37], "O41": [9.75, 2.8, 5.75], "O42": [4.13, 2.53, 5.24], "O43": [11.93, 7.79, 10.79], "O44": [4.77, 5.55, 8.98], "O45": [2.79, 2.76, 10.28], "O46": [1.93, 0.61, 9.08], "O47": [2.37, 6.08, 10.71], "O48": [7.7, 6.59, 9.14], "O49": [9.35, 10.58, 6.9], "O50": [2.84, 3.19, 7.82], "O51": [5.41, 2.15, 3.33], "O52": [1.75, 4.51, 5.46], "O53": [2.94, 11.13, 4.53], "O54": [3.98, 11.17, 11.95], "O55": [4.82, 10.13, 9.47], "O56": [0.87, 9.41, 3.04], "O57": [3.27, 6.6, 6.67], "O58": [9.48, 3.37, 2.92], "O59": [10.19, 8.12, 5.31], "O60": [9.85, 7.58, 2.89], "O61": [4.17, 11.39, 7.31], "O62": [8.54, 4.27, 8.42], "O63": [0.89, 2.18, 4.26], "O64": [4.3, 7.54, 10.4], "O65": [8.35, 1.92, 10.3], "O66": [7.4, 3.32, 4.95], "O67": [10.93, 4.8, 4.67], "O68": [11.14, 9.9, 11.85], "O69": [8.16, 10.55, 1.92], "O70": [0.44, 10.28, 5.51], "O71": [10.45, 5.92, 9.6], "O72": [6.74, 7.34, 5.71], "O73": [7.89, 1.93, 7.56], "O74": [4.99, 5.6, 4.65], "O75": [9.43, 8.01, 8.16], "O76": [6.58, 8.27, 10.51], "O77": [-0.81, 0.88, 2.57], "O78": [0.7, 6.99, 1.65], "O79": [1.66, 5.92, 8.36], "O80": [6.46, 0.56, 5.78], "O81": [6.72, 4.38, 10.44], "O82": [8.93, 10.21, 10.26], "O83": [5.55, 2.26, 8.82], "O84": [5.95, 6.1, 12.02], "O85": [4.77, 9.42, 5.85], "O86": [6.32, 7.53, 2.49], "O87": [0.52, 3.81, 9.87], "O88": [3.72, 3.36, 1.14], "O89": [3.06, 5.69, 2.24], "O90": [11.55, 9.89, 8.91], "O91": [4.96, 7.95, 7.81], "O92": [5.75, 4.5, 2.75], "O93": [1.84, 1.26, 1.68], "O94": [11.93, 7.75, 7.34], "O95": [2.58, 9.11, 11.28], "O96": [8.25, 1.01, 3.88], "O97": [8.87, 5.9, 6.17], "O98": [5.19, 1.59, 0.39], "O99": [5.5, 3.93, 6.63], "O100": [2.48, 8.59, 8.67], "O101": [11.13, 5.18, 7.26], "O102": [6.44, 10.24, 12.13], "O103": [7.82, 9.0, 4.05], "O104": [1.27, 6.96, 4.52], "O105": [7.43, 2.61, 1.48], "Ag106": [1.7, 3.23, 1.35]}}, "gap_in_hse06_ev": 4.23, "gap_in_r2scan_ev": 3.12, "levels": [{"charges": "+3/+2", "above_valence_edge_in_hse06_ev": 1.0, "below_conduction_edge_in_hse06_ev": 3.23, "above_valence_edge_in_r2scan_ev": 0.54}, {"charges": "+2/+1", "above_valence_edge_in_hse06_ev": 1.4, "below_conduction_edge_in_hse06_ev": 2.83, "above_valence_edge_in_r2scan_ev": 0.94}, {"charges": "+1/0", "above_valence_edge_in_hse06_ev": 3.85, "below_conduction_edge_in_hse06_ev": 0.38, "above_valence_edge_in_r2scan_ev": 3.02, "notes_on_hse06": ["Here a carrier lies mainly on the film's atoms beyond the defect's first neighbours at charge 0, in a trap that the film has anyway or that the defect made."]}, {"charges": "0/−1", "above_valence_edge_in_hse06_ev": 3.82, "below_conduction_edge_in_hse06_ev": 0.42, "notes_on_hse06": ["Here a carrier lies mainly on the film's atoms beyond the defect's first neighbours at charge 0 and −1, in a trap that the film has anyway or that the defect made."]}, {"charges": "+1/−1", "above_valence_edge_in_hse06_ev": 3.83, "below_conduction_edge_in_hse06_ev": 0.4, "notes_on_hse06": ["Here a carrier lies mainly on the film's atoms beyond the defect's first neighbours at charge −1, in a trap that the film has anyway or that the defect made."]}], "vertical_levels": [{"from_charge": "+3", "to_charge": "+2", "above_valence_edge_in_hse06_ev": 2.2, "below_conduction_edge_in_hse06_ev": 2.03}, {"from_charge": "+2", "to_charge": "+3", "above_valence_edge_in_hse06_ev": -0.11, "below_conduction_edge_in_hse06_ev": 4.34, "notes_on_hse06": ["Here it lies within the valence band."]}, {"from_charge": "+2", "to_charge": "+1", "above_valence_edge_in_hse06_ev": 2.55, "below_conduction_edge_in_hse06_ev": 1.68}, {"from_charge": "+1", "to_charge": "+2", "above_valence_edge_in_hse06_ev": 0.3, "below_conduction_edge_in_hse06_ev": 3.94}], "u_by_charge_in_hse06_ev": {"+2": 0.4}, "states_in_hse06": [{"charge": "+3", "unpaired_electrons": 0, "carriers": "on or beside the defect", "lowest_of_the_charges_tried_at_fermi_levels": "below 1.00 eV", "formation_energy_in_r2scan_ev": -3.45, "correction_included_in_hse06_ev": 1.26, "bonds_of_the_added_Ag": "O at 1.96, O at 2.00, O at 2.06, O at 2.08 Å", "other_minima": [{"uncorrected_energy_over_this_in_hse06_ev": 0.13, "unpaired_electrons": 2}], "unpaired_electrons_tried_in_either_method": [0, 2], "starts": {"HSE06": 4, "r²SCAN": 24}, "largest_force_ev_per_angstrom": 0.048, "relaxed_positions_of_atoms_that_moved_over_0.15_angstrom": {"Nb5": [4.93, 7.51, 5.57], "Nb8": [2.83, 7.16, 12.13], "Nb10": [6.04, 6.17, 10.19], "Nb11": [9.24, 4.17, 4.24], "Nb16": [4.69, 9.67, 11.37], "Nb17": [7.5, 2.95, 9.15], "Nb18": [5.06, 6.37, 2.6], "Nb19": [8.09, 8.68, 9.66], "Nb21": [8.87, 1.51, 2.22], "Nb24": [2.89, 1.59, 0.47], "Nb25": [9.28, 6.01, 8.16], "Nb26": [3.52, 6.93, 8.53], "Nb29": [5.71, 3.2, 1.37], "Nb30": [5.7, 3.83, 4.63], "O31": [0.66, 2.45, 6.93], "O33": [4.63, 7.96, 3.8], "O34": [10.91, 5.96, 12.15], "O35": [8.28, 5.78, 3.86], "O36": [5.54, 10.63, 3.44], "O37": [7.09, 9.63, 8.34], "O38": [10.05, 11.87, 1.44], "O40": [3.97, 7.48, 1.29], "O41": [9.88, 2.73, 5.6], "O42": [4.35, 2.51, 5.22], "O43": [12.08, 7.73, 10.9], "O44": [4.96, 5.63, 8.75], "O47": [2.12, 5.71, 11.23], "O51": [5.43, 2.38, 3.21], "O52": [1.79, 4.59, 5.11], "O53": [3.0, 11.25, 4.47], "O57": [3.28, 6.69, 6.44], "O58": [9.49, 3.29, 2.69], "O59": [10.21, 8.28, 5.25], "O61": [4.18, 11.48, 7.47], "O63": [1.11, 2.46, 4.02], "O64": [4.06, 7.16, 10.37], "O70": [0.44, 10.38, 5.62], "O71": [10.66, 6.06, 9.43], "O73": [8.01, 2.0, 7.5], "O74": [4.89, 5.67, 4.56], "O75": [9.39, 8.18, 8.31], "O76": [6.44, 8.07, 10.52], "O77": [-0.9, 0.91, 2.77], "O79": [1.88, 6.0, 8.38], "O81": [6.84, 4.37, 10.36], "O82": [8.78, 10.19, 10.4], "O83": [5.69, 2.35, 8.71], "O84": [5.72, 5.75, 12.06], "O86": [6.5, 7.4, 2.24], "O87": [0.46, 3.81, 9.68], "O88": [3.27, 3.15, 1.71], "O89": [3.01, 5.64, 2.41], "O91": [4.92, 8.07, 7.65], "O92": [6.04, 4.65, 2.82], "O93": [1.52, 1.16, 1.62], "O97": [9.02, 6.26, 6.34], "O98": [4.84, 1.9, 0.43], "O99": [5.47, 4.08, 6.57], "O101": [11.38, 5.02, 7.17], "O102": [6.29, 10.14, 12.21], "O103": [7.68, 8.88, 4.06], "Ag106": [2.32, 3.96, 3.22]}}, {"charge": "+2", "unpaired_electrons": 1, "carriers": "on or beside the defect", "lowest_of_the_charges_tried_at_fermi_levels": "above 1.00 eV and below 1.40 eV", "formation_energy_in_r2scan_ev": -2.91, "correction_included_in_hse06_ev": 0.75, "bonds_of_the_added_Ag": "O at 2.10, O at 2.13, O at 2.20, O at 2.27 Å", "atoms_with_most_spin": [{"atom": "Ag106", "spin": 0.51}, {"atom": "O88", "spin": 0.14, "from_the_added_atom_angstrom": 2.1, "bonds": "Nb at 1.99, Ag at 2.13, Nb at 2.14 Å"}, {"atom": "O89", "spin": 0.12, "from_the_added_atom_angstrom": 2.1, "bonds": "Nb at 1.94, Nb at 2.10, Ag at 2.10 Å"}], "unpaired_electrons_tried_in_either_method": [1], "starts": {"HSE06": 2, "r²SCAN": 14}, "largest_force_ev_per_angstrom": 0.034, "relaxed_positions_of_atoms_that_moved_over_0.15_angstrom": {"Nb5": [4.89, 7.49, 5.55], "Nb10": [6.04, 6.2, 10.18], "Nb11": [9.23, 4.17, 4.28], "Nb18": [5.0, 6.33, 2.59], "Nb24": [3.01, 1.6, 0.49], "Nb25": [9.32, 5.99, 8.16], "Nb26": [3.52, 6.92, 8.52], "Nb29": [5.63, 3.21, 1.21], "O33": [4.44, 7.89, 3.83], "O36": [5.53, 10.55, 3.45], "O38": [10.01, 11.96, 1.43], "O40": [3.99, 7.55, 1.26], "O43": [12.07, 7.75, 10.91], "O44": [4.96, 5.61, 8.76], "O47": [2.14, 5.75, 11.22], "O51": [5.45, 2.29, 3.26], "O52": [1.76, 4.56, 5.25], "O54": [3.9, 11.14, 12.08], "O57": [3.27, 6.68, 6.46], "O58": [9.49, 3.3, 2.72], "O59": [10.2, 8.26, 5.27], "O63": [1.02, 2.38, 4.15], "O64": [4.08, 7.2, 10.34], "O71": [10.64, 6.05, 9.49], "O75": [9.39, 8.14, 8.32], "O76": [6.44, 8.11, 10.51], "O77": [-0.88, 0.9, 2.71], "O79": [1.86, 5.98, 8.39], "O82": [8.81, 10.2, 10.37], "O83": [5.66, 2.32, 8.71], "O84": [5.71, 5.84, 12.04], "O86": [6.42, 7.43, 2.3], "O88": [3.53, 3.15, 1.61], "O91": [4.93, 8.04, 7.67], "O92": [5.96, 4.58, 2.76], "O93": [1.64, 1.23, 1.67], "O97": [8.97, 6.24, 6.36], "O98": [4.99, 1.71, 0.36], "O101": [11.28, 5.06, 7.22], "O103": [7.71, 8.9, 4.04], "Ag106": [2.41, 3.92, 3.25]}}, {"charge": "+1", "unpaired_electrons": 0, "carriers": "on or beside the defect", "lowest_of_the_charges_tried_at_fermi_levels": "above 1.40 eV and below 3.83 eV", "formation_energy_in_r2scan_ev": -1.97, "correction_included_in_hse06_ev": 0.32, "bonds_of_the_added_Ag": "O at 2.26, O at 2.38, O at 2.41, O at 2.44 Å", "unpaired_electrons_tried_in_either_method": [0, 2], "starts": {"HSE06": 2, "r²SCAN": 12}, "largest_force_ev_per_angstrom": 0.031, "relaxed_positions_of_atoms_that_moved_over_0.15_angstrom": {"Nb5": [4.85, 7.48, 5.53], "Nb11": [9.2, 4.17, 4.31], "Nb12": [0.1, 3.39, 5.56], "Nb26": [3.51, 6.9, 8.53], "O33": [4.29, 7.83, 3.85], "O40": [4.02, 7.62, 1.25], "O43": [12.05, 7.78, 10.9], "O44": [4.88, 5.57, 8.81], "O47": [2.19, 5.83, 11.14], "O57": [3.25, 6.68, 6.48], "O58": [9.53, 3.31, 2.76], "O64": [4.15, 7.32, 10.32], "O71": [10.59, 6.04, 9.57], "O74": [4.91, 5.6, 4.52], "O75": [9.42, 8.11, 8.32], "O79": [1.82, 5.98, 8.39], "O84": [5.82, 5.98, 12.0], "O88": [3.71, 3.24, 1.36], "O97": [8.89, 6.28, 6.35], "Ag106": [2.37, 3.83, 3.23]}}, {"charge": "0", "unpaired_electrons": 1, "carriers": "some trapped elsewhere in the film", "formation_energy_in_r2scan_ev": 1.05, "bonds_of_the_added_Ag": "O at 2.25, O at 2.35, O at 2.38, O at 2.47 Å", "atoms_with_most_spin": [{"atom": "Nb3", "spin": 0.47, "from_the_added_atom_angstrom": 6.0, "bonds": "O at 1.92, O at 1.93, O at 1.99, O at 2.02, O at 2.06, O at 2.09 Å"}, {"atom": "Nb7", "spin": 0.13, "from_the_added_atom_angstrom": 7.0, "bonds": "O at 1.85, O at 1.89, O at 1.97, O at 2.02, O at 2.03, O at 2.23 Å"}, {"atom": "Nb20", "spin": 0.1, "from_the_added_atom_angstrom": 5.1, "bonds": "O at 1.84, O at 1.87, O at 1.89, O at 2.02, O at 2.11, O at 2.27 Å"}], "unpaired_electrons_tried_in_either_method": [1], "starts": {"HSE06": 2, "r²SCAN": 14}, "largest_force_ev_per_angstrom": 0.023, "relaxed_positions_of_atoms_that_moved_over_0.15_angstrom": {"Nb11": [9.21, 4.17, 4.3], "Nb26": [3.45, 6.96, 8.55], "O33": [4.3, 7.82, 3.88], "O43": [12.02, 7.74, 10.91], "O46": [1.83, 0.57, 9.23], "O47": [2.22, 5.84, 11.13], "O57": [3.24, 6.69, 6.51], "O58": [9.53, 3.28, 2.77], "O64": [4.17, 7.39, 10.34], "O75": [9.41, 8.1, 8.31], "O79": [1.8, 5.97, 8.39], "O84": [5.8, 5.98, 12.01], "O88": [3.72, 3.22, 1.36], "O97": [8.9, 6.25, 6.33], "Ag106": [2.3, 3.81, 3.17]}}, {"charge": "−1", "unpaired_electrons": 2, "carriers": "some trapped elsewhere in the film", "lowest_of_the_charges_tried_at_fermi_levels": "above 3.83 eV", "correction_included_in_hse06_ev": -0.19, "bonds_of_the_added_Ag": "O at 2.24, O at 2.35, O at 2.38, O at 2.48 Å", "atoms_with_most_spin": [{"atom": "Nb26", "spin": 0.74, "from_the_added_atom_angstrom": 6.3, "bonds": "O at 1.95, O at 2.01, O at 2.03, O at 2.07, O at 2.12, O at 2.17, O at 2.62 Å"}, {"atom": "Nb3", "spin": 0.45, "from_the_added_atom_angstrom": 6.0, "bonds": "O at 1.91, O at 1.93, O at 1.99, O at 2.02, O at 2.06, O at 2.07 Å"}, {"atom": "Nb20", "spin": 0.13, "from_the_added_atom_angstrom": 5.1, "bonds": "O at 1.83, O at 1.87, O at 1.89, O at 2.05, O at 2.14, O at 2.18 Å"}, {"atom": "Nb7", "spin": 0.13, "from_the_added_atom_angstrom": 7.1, "bonds": "O at 1.79, O at 1.86, O at 2.00, O at 2.00, O at 2.04, O at 2.51 Å"}], "other_minima": [{"uncorrected_energy_over_this_in_hse06_ev": 0.53, "unpaired_electrons": 0, "carriers": "some spread over the cell"}], "unpaired_electrons_tried_in_either_method": [0, 2], "starts": {"HSE06": 5, "r²SCAN": 16}, "largest_force_ev_per_angstrom": 0.014, "relaxed_positions_of_atoms_that_moved_over_0.15_angstrom": {"O47": [2.33, 5.98, 10.88], "O57": [3.23, 6.7, 6.51], "O88": [3.72, 3.2, 1.36], "O100": [2.52, 8.74, 8.54], "Ag106": [2.27, 3.82, 3.14]}}], "notes_on_the_results": {"warnings": ["A later check found that this learned potential's quench tends to leave Nb₂O₅ too open. We haven't tested how that affects the defects."]}}